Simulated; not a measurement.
{"formula": "W4MoCr", "space_group": "P4/mmm", "property": "Bader charges", "method": {"name": "r²SCAN, with Bader's analysis of the density", "program": "our DFT code", "known_error": "In our tests on over 100 crystals, our DFT code's and VASP's mean charges of an element differed by 0.01 e in the median, and by about 0.3 e at most, in perchlorates, where our DFT code's match a calculation with all the electrons."}, "notes": ["Sites are numbered by element in the order of the structure's list, and are given only where an element's atoms differ by 0.05 e or more.", "A Bader charge is not an oxidation state: in a salt it's usually smaller, and in an alloy it also counts how the atoms share the space.", "Our own script averages the atoms' charges, and gives any maximum of the density on a bond between two like atoms of a non-metal or metalloid to those atoms.", "Electrons between the atoms, as in an electride, count as an atom's unless the density has a maximum there.", "The values leave out spin–orbit coupling.", "The remaining notes are on the crystal's structure and ground state.", "r²SCAN puts the magnetic metals Cr, Fe and Co too low in energy beside many of their compounds, so one that has been made can seem unstable, most of all where that element is among its competing phases."], "structure": {"cell": {"a": 3.119, "c": 9.347}, "sites": [["W", "2g", 0, 0, 0.3415], ["W", "2h", 0.5, 0.5, 0.1704], ["Mo", "1a", 0, 0, 0], ["Cr", "1d", 0.5, 0.5, 0.5]], "relaxed_in": "r²SCAN", "starting_structure": "a calculated one from the Alexandria database"}, "values": {"mean_charges_e": {"W": -0.1, "Mo": 0.09, "Cr": 0.3}, "charges_of_unlike_sites_e": {"W1": -0.13, "W2": -0.07}, "mean_basin_volumes_Å3": {"W": 16.3, "Mo": 14.7, "Cr": 11.1}}, "ground_state": {"method": "r²SCAN", "program": "our DFT code", "energy_above_hull_meV_per_atom": 86, "magnetic_order": "none"}, "run_times": {"this_property": ["Our DFT code, r²SCAN single point with Bader charges (6 atoms, 968 k-points): 26 s on 4 vCPUs (AMD EPYC)."]}}